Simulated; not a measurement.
{"formula": "C9H15N3O", "space_group": "P-1", "property": "relaxed structure and formation energy", "method": {"name": "r²SCAN+rVV10", "program": "dft", "known_error": "On molecular and organic crystals with hydrogen in our tests, none with a Hubbard U, it put 14 formation energies 0.1 eV per atom below their measured enthalpies, and made volumes 5% too small, on average. Its competing phases and elements may have used any of our builds. Put on one zero, their energies agreed within 0.13 meV per atom in nine of ten, but about one magnetic run in fifty ended in another state."}, "notes": ["The hull is built from a list of measured and predicted phases of these elements, in the same method. Most of those were relaxed by a learned potential and then loosely by DFT, which in a few left the potential's cell as it was.", "The formation energy leaves out zero-point energy, which matters with so much hydrogen, and in our tests those of compounds rich in N–H bonds lay 0.06 to 0.19 eV per atom below their measured enthalpies.", "The cohesive energy is relative to free atoms, and not to free molecules.", "An organic compound can lie far above the hull and still keep, since its bonds change only over high barriers.", "The groups are judged by their atoms' distances, and leave out bonds to metals.", "A label such as C1 counts that element's sites, in the structure's order.", "The formation energy is relative to graphite, H₂ molecules, O₂ molecules and N₂ molecules.", "Our list of phases has no other structure of this formula, so none was compared.", "In a crystal of molecules, the gap in r²SCAN+rVV10 was typically 35 to 45% narrower than by G₀W₀ in our tests."], "values": {"formation_energy_eV_per_atom": -0.176, "energy_above_hull_meV_per_atom": 143, "cohesive_energy_eV_per_atom": 4.52, "band_gap_eV": 3.85, "gap_is_direct": false, "least_direct_gap_eV": 3.94, "density_g_per_cm3": 1.35, "volume_Å3_per_atom": 7.98, "magnetic_order": "none", "covalent_groups_of_non_metals_per_formula_unit": {"C9H15N3O": 1}, "dimensions_of_bonding": 0, "is_polar": false, "nearest_neighbours_Å": {"H–N": 1.03, "C–H": 1.08, "C–O": 1.25, "C–N": 1.31}, "neighbours": {"C1": "1 O at 1.25 Å and 2 N at 1.36 and 1.38 Å", "C2 and C4": "2 H at 1.09 Å (106 to 108° apart), 1 N at 1.46 Å and 1 C at 1.52 Å (N–C–C 111 to 112°)", "C3": "2 N at 1.31 and 1.34 Å (119° apart) and 1 C at 1.51 Å", "C5 and C8": "3 H at 1.09 Å and 1 C at 1.52 Å", "C6": "2 H at 1.08 and 1.10 Å (107° apart) and 2 C at 1.50 and 1.51 Å (C–C–C 108°)", "C7": "1 H at 1.08 Å, 1 C at 1.34 Å and 1 N at 1.38 Å (C–C–N 125°)", "C9": "1 H at 1.08 Å and 2 C at 1.34 and 1.50 Å (C–C–C 120°)", "H1, H3, H4, H5, H6, H7, H8, H9, H10, H11, H12, H13, H14 and H15": "1 C at 1.08 to 1.10 Å", "H2": "1 N at 1.03 Å, facing 1 O at 1.81 Å (N–H···O 172°)", "O": "1 C at 1.25 Å", "N1": "2 C at 1.31 and 1.36 Å (125° apart)", "N2": "3 C (1 at 1.34 and 2 at 1.46 Å)", "N3": "1 H at 1.03 Å and 2 C at 1.38 Å (C–N–C 130°)"}, "lowest_mixture_of_other_formulas": [{"formula": "NH3", "space_group": "P2_13", "share_of_atoms": 0.286, "formation_energy_eV_per_atom": -0.365, "structure_is_from": "the Materials Project"}, {"formula": "C", "share_of_atoms": 0.286}, {"formula": "NH3·H2O", "space_group": "Pbca", "share_of_atoms": 0.25, "formation_energy_eV_per_atom": -0.675}, {"formula": "CH4", "space_group": "I-43m", "share_of_atoms": 0.179, "formation_energy_eV_per_atom": -0.258, "structure_is_from": "the Materials Project"}], "energy_above_that_mixture_meV_per_atom": 143}, "structure": {"cell": {"a": 7.549, "b": 7.843, "c": 7.918, "alpha": 95.44, "beta": 99.05, "gamma": 103.02}, "sites": [["C", "2i", 0.008, 0.2557, 0.1144], ["C", "2i", 0.0993, 0.7217, 0.4287], ["C", "2i", 0.1068, 0.4984, 0.7992], ["C", "2i", 0.2162, 0.2482, 0.6775], ["C", "2i", 0.2231, 0.8687, 0.3578], ["C", "2i", 0.2909, 0.5664, 0.9186], ["C", "2i", 0.3199, 0.8724, 0.858], ["C", "2i", 0.3542, 0.3266, 0.568], ["C", "2i", 0.3918, 0.7315, 0.8608], ["H", "2i", 0.0682, 0.771, 0.5516], ["H", "2i", 0.1359, 1.0004, 0.9493], ["H", "2i", 0.1411, 0.114, 0.6204], ["H", "2i", 0.1663, 0.6146, 0.4506], ["H", "2i", 0.1521, 0.9702, 0.3207], ["H", "2i", 0.2685, 0.8166, 0.2437], ["H", "2i", 0.2604, 0.5921, 0.0481], ["H", "2i", 0.2838, 0.2381, 0.8069], ["H", "2i", 0.2837, 0.3359, 0.4388], ["H", "2i", 0.345, 0.9321, 0.4559], ["H", "2i", 0.3714, 0.4684, 0.9243], ["H", "2i", 0.3982, 0.9969, 0.8296], ["H", "2i", 0.4326, 0.4588, 0.6273], ["H", "2i", 0.4525, 0.2455, 0.5551], ["H", "2i", 0.5258, 0.7384, 0.825], ["O", "2i", 0.1423, 0.2151, 0.061], ["N", "2i", 0.0263, 0.4195, 0.1985], ["N", "2i", 0.0772, 0.3497, 0.6893], ["N", "2i", 0.1493, 0.879, 0.898]], "relaxed_in": "r²SCAN+rVV10", "before_relaxation": {"source": "a measured one from the Crystallography Open Database", "space_group": "P-1", "cell": {"a": 7.607, "b": 8.04, "c": 8.369, "alpha": 96.79, "beta": 98.36, "gamma": 104.7}, "sites": [["C", "2i", 0.0092, 0.2543, 0.1143], ["C", "2i", 0.0972, 0.7126, 0.4189], ["C", "2i", 0.105, 0.5089, 0.8018], ["C", "2i", 0.2144, 0.2636, 0.687], ["C", "2i", 0.2243, 0.86, 0.3608], ["C", "2i", 0.2865, 0.5839, 0.9152], ["C", "2i", 0.315, 0.8783, 0.8549], ["C", "2i", 0.3502, 0.3348, 0.5802], ["C", "2i", 0.386, 0.7455, 0.8584], ["H", "2i", 0.0713, 0.7549, 0.5239], ["H", "2i", 0.138, 0.982, 0.94], ["H", "2i", 0.1518, 0.1423, 0.6432], ["H", "2i", 0.1585, 0.622, 0.4341], ["H", "2i", 0.1613, 0.9464, 0.3386], ["H", "2i", 0.2608, 0.8162, 0.2628], ["H", "2i", 0.2671, 0.6117, 0.0261], ["H", "2i", 0.2812, 0.2687, 0.7962], ["H", "2i", 0.284, 0.3374, 0.4741], ["H", "2i", 0.3321, 0.9114, 0.4441], ["H", "2i", 0.3589, 0.5005, 0.914], ["H", "2i", 0.3832, 0.9775, 0.8218], ["H", "2i", 0.4217, 0.4507, 0.6294], ["H", "2i", 0.431, 0.2615, 0.5691], ["H", "2i", 0.4988, 0.752, 0.8253], ["O", "2i", 0.1416, 0.2206, 0.0586], ["N", "2i", 0.028, 0.4152, 0.1984], ["N", "2i", 0.0766, 0.3613, 0.6967], ["N", "2i", 0.1456, 0.8816, 0.8969]]}}, "measured": ["Measured at an unlisted temperature: a = 7.607 Å, b = 8.040 Å, c = 8.369 Å, α = 96.79°, β = 98.36° and γ = 104.70° (Reisinger et al., Organic & biomolecular chemistry, 2004; COD 7150365). The relaxed volume is 7.5% smaller. In the measured cell, the relaxed fractional coordinates put every atom but H within 0.16 Å of its measured place, and every H within 0.32 Å. A measured place of H is often rough, above all where it was found with X-rays, which hardly see H and put it too near the atom that it is bonded to."], "notes_on_the_results": {"notes": ["DFT reaches this structure both by itself and after a learned potential has taken the relaxation's first steps. No distortion of lower symmetry was looked for, except any that an order of spins or orbitals brings, so the crystal may be unstable against one.", "Its volume ends 8% smaller than in the measured structure from which it began. The calculation leaves out thermal and zero-point expansion.", "The strongest bonds, judged by their lengths, form separate C₉H₁₅ON₃ groups, and the shortest contact between those is H–O at 1.81 Å. Between atoms other than H it is O–N at 2.84 Å.", "No moments survive from a start with parallel spins.", "The band gap is indirect, from a point near k = (0.33, 0.22, −0.5) to the zone-boundary point k = (0, 0, 0.5). The least direct gap lies at a point near k = (0.09, 0.12, −0.42). Here k is in the reciprocal axes of the conventional cell."]}, "run_times": {"relaxation_and_ground_state": ["The learned potential PET-MAD, first guess at the structure, which DFT may not use (56 atoms): 43 s on 4 vCPUs (Intel Xeon).", "r²SCAN+rVV10 single point, 2 runs (56 atoms, 3×3×3 k-mesh, spin-polarised): 12 to 14 s each on 16 vCPUs (AMD EPYC).", "r²SCAN+rVV10 relaxation, 5 runs (56 atoms): from 10 s (3×3×3 k-mesh, 2 steps) to 39 s (3×3×3 k-mesh, 16 steps) on 16 vCPUs (AMD EPYC), summing to 1.9 min.", "r²SCAN+rVV10 single point with band energies, 3 runs (56 atoms, 3×3×3 k-mesh): from 9 s (bands at 15 k-points) to 22 s (bands at 104 k-points) on 16 vCPUs (AMD EPYC), summing to 41 s.", "Together these used 50 vCPU-minutes."]}}